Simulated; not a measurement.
{"formula": "Sc12Co6Al", "space_group": "Im-3", "property": "magnetic moments under pressure", "method": {"name": "r²SCAN, from cells of slightly less and more volume with the shape and atoms relaxed, at 0 K", "program": "dft", "known_error": "In our tests of r²SCAN on three strongly magnetic metals, the net moment's fall with pressure was within 12% of the measured one in two of them, but three times too small in YFe₂, and in 29 crystals whose d ln m/d ln V was 1 or more, another meta-GGA found no magnetic order in half, and typically differed by a factor of two in the rest."}, "notes": ["The remaining notes are on the crystal's structure and ground state.", "r²SCAN puts the magnetic metals Cr, Fe and Co too low in energy beside many of their compounds, so one that has been made can seem unstable, most of all where that element is among its competing phases.", "r²SCAN can give a metal moments that are too large, or that the real one lacks, and can choose the wrong order."], "values": {"log_moment_slope_with_log_volume": 4.23, "hydrostatic_bulk_modulus_GPa": 74.2}, "structure": {"cell": {"a": 8.96}, "sites": [["Sc", "24g", 0, 0.1942, 0.295], ["Co", "12e", 0.1198, 0, 0.5], ["Al", "2a", 0, 0, 0]], "relaxed_in": "r²SCAN", "starting_structure": "a calculated one from the Alexandria database"}, "ground_state": {"method": "r²SCAN", "program": "dft", "energy_above_hull_meV_per_atom": 55, "magnetic_order": "ferrimagnetic"}, "notes_on_the_results": {"notes": ["With 2% less and more volume (steps of 0.02 in ln V), and the shape and atoms relaxed, in the same magnetic order, the pressure changes by +1.55 and −1.42 GPa, which is a bulk modulus of 74.2 GPa.", "The integral of the spin density's size, which is 0.49 μB per atom, changes by −8.86% when squeezed and by +8.05% when stretched, so d ln m/d ln V is 4.23. The net moment changes by −0.092 and +0.125 μB per formula unit."]}, "run_times": {"this_property": ["r²SCAN relaxation in a fixed cell, 3 runs (19 atoms, 256 k-points, spin-polarised): from 44 s to 67 s (both of those: 3 steps) on 16 vCPUs (Intel Xeon), summing to 3.0 min."]}}